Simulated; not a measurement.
{"formula": "Sc5CoGa4", "space_group": "P4/mmm", "property": "magnetic moments under pressure", "method": {"name": "r²SCAN, from cells of slightly less and more volume with the shape and atoms relaxed, at 0 K", "program": "dft", "known_error": "In our tests of r²SCAN on three strongly magnetic metals, the net moment's fall with pressure was within 12% of the measured one in two of them, but three times too small in YFe₂, and in 29 crystals whose d ln m/d ln V was 1 or more, another meta-GGA found no magnetic order in half, and typically differed by a factor of two in the rest."}, "notes": ["The remaining notes are on the crystal's structure and ground state.", "r²SCAN puts the magnetic metals Cr, Fe and Co too low in energy beside many of their compounds, so one that has been made can seem unstable, most of all where that element is among its competing phases.", "r²SCAN can give a metal moments that are too large, or that the real one lacks, and can choose the wrong order."], "caution": "Some of these results are doubtful; see the notes after them.", "values": {"log_moment_slope_with_log_volume": null, "hydrostatic_bulk_modulus_GPa": null}, "structure": {"cell": {"a": 3.251, "c": 17.086}, "sites": [["Sc", "1a", 0, 0, 0], ["Sc", "2g", 0, 0, 0.2076], ["Sc", "2g", 0, 0, 0.4116], ["Co", "1d", 0.5, 0.5, 0.5], ["Ga", "2h", 0.5, 0.5, 0.104], ["Ga", "2h", 0.5, 0.5, 0.3109]], "relaxed_in": "r²SCAN", "starting_structure": "a calculated one from the Alexandria database"}, "ground_state": {"method": "r²SCAN", "program": "dft", "energy_above_hull_meV_per_atom": 26, "magnetic_order": "ferromagnetic", "kind_of_order_is_decided_in_this_method": false}, "notes_on_the_results": {"notes": ["Under pressure the cell's shape doesn't follow smoothly, so the numbers that follow may be far off, and don't count as results. With 2% less and more volume (steps of 0.02 in ln V), and the shape and atoms relaxed, in the same magnetic order, the pressure changes by +2.07 and −2.41 GPa, which is a bulk modulus of 112 GPa. Each 1% of volume changes a by 0.81% and c by −0.62%. The integral of the spin density's size, which is 0.24 μB per atom, changes by −3.05% when squeezed and by +4.25% when stretched, so d ln m/d ln V is 1.82. The net moment changes by +0.060 and −0.031 μB per formula unit.", "The remaining notes are on the crystal's structure and ground state.", "The magnetic order is undecided, since the lowest states are too close to rank with confidence."]}, "run_times": {"this_property": ["r²SCAN relaxation in a fixed cell, 7 runs (10 atoms, 484 k-points, spin-polarised): from 16 s to 73 s (both of those: 3 steps) on 16 vCPUs, summing to 4.6 min."]}}